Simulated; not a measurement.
{"formula": "Ti5ZnBi3", "space_group": "P6_3/mcm", "property": "orbital make-up of the electronic states", "method": {"name": "r²SCAN, with Löwdin's projections of the states", "program": "our DFT code", "known_error": "In our tests on 61 crystals, our DFT code and VASP agreed within 0.05 eV on a centre and 1 point on a share nine times in ten, but another choice of orbitals often changes a share by 10 to 60% of itself, and typically moves a centre by 0.1 eV, or by 0.3 for an early metal's d and 0.7 for a metal's p."}, "notes": ["Our DFT code projects the states on free atoms' orbitals, made orthogonal by Löwdin's method, and our own script averages over energy, so counts and shares are approximate.", "A shell's centre is the mean energy of the middle 80% of its filled states, over all its element's atoms, and its marks are the means around their 10% and 90% points. Its count includes its share of the bonds, so a formally empty shell has one too.", "In our tests against measurement (in arXiv:1505.05245 and arXiv:2007.11150), r²SCAN put the d states of Zn and Cd 1.6 to 3.2 eV too high.", "Energies are from the Fermi level, and states are counted down to −17 eV. A shell may have gaps between its marks, so its centre is a mean and needn't be a level. Weight in a distant band can pull a mark far out, and the centre too.", "Densities of states are of both spins, and are converged to about 5%, except beside narrow peaks and in dips. Those at the Fermi level are averaged over about 0.1 eV, so beside a steep edge they take in its tail.", "The rest of the states lies in shells that aren't named, such as most elements' outer s, or in no orbital, as between the atoms. Most metals' empty p shells aren't projected on, so their neighbours' counts and shares take in part of that weight.", "These states are calculated without spin–orbit coupling, which would split Bi 6p."], "structure": {"cell": {"a": 8.368, "c": 5.612}, "sites": [["Ti", "4d", "1/3", "2/3", 0], ["Ti", "6g", 0.2665, 0, 0.25], ["Zn", "2b", 0, 0, 0], ["Bi", "6g", 0.6165, 0, 0.25]], "relaxed_in": "r²SCAN", "starting_structure": "a guess, made by putting other elements into another crystal's structure, and relaxing or resizing it with learned potentials"}, "values": {"filled_shells": {"Ti 3d": {"electrons_per_atom": 3.1, "centre_eV": -1.56, "lower_mark_eV": -4.5, "upper_mark_eV": -0.3}, "Zn 3d": {"electrons_per_atom": 9.9, "centre_eV": -7.51, "lower_mark_eV": -7.7, "upper_mark_eV": -7.3}, "Bi 6s": {"electrons_per_atom": 1.6, "centre_eV": -12.05, "lower_mark_eV": -13.0, "upper_mark_eV": -9.3}, "Bi 6p": {"electrons_per_atom": 3.7, "centre_eV": -3.88, "lower_mark_eV": -5.9, "upper_mark_eV": -2.1}}, "states_at_the_fermi_level_per_eV_per_atom": 0.49, "mean_states_per_eV_per_atom_in_ranges_from_the_fermi_level": {"−1.5 to 0 eV": 0.81, "−0.3 to 0 eV": 0.55, "0 to 0.3 eV": 0.62, "0 to 1.5 eV": 1.15}, "shares_at_the_fermi_level_percent": {"Ti 3d": 87, "Bi 6p": 4, "Bi 6s": 1, "the rest": 9}, "states_at_the_fermi_level_per_eV_per_atom_of_its_element": {"Ti 3d": 0.77, "Zn 3d": 0.015, "Bi 6s": 0.01, "Bi 6p": 0.054}}, "ground_state": {"method": "r²SCAN", "program": "our DFT code", "energy_above_hull_meV_per_atom": 15, "magnetic_order": "none"}, "notes_on_the_results": {"notes": ["Within 1.5 eV of the Fermi level the density of states, per eV and atom and averaged over about 0.1 eV, is highest (1.85) at +1.10 eV. Within 1.5 eV of the Fermi level it is lowest (0.20) at the lower end of that range."]}, "run_times": {"this_property": ["Our DFT code, r²SCAN single point with density of states (18 atoms, 175 k-points, 972-point k-mesh for the density of states): 34 s on 16 vCPUs (AMD EPYC)."]}}